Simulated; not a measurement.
{"formula": "CsScV2S7", "space_group": "C2", "property": "band gap", "method": {"name": "HSE06, without phonons or spin–orbit coupling, but for the values that name the coupling", "program": "dft", "known_error": "We have no test on such crystals, and in our tests on other compounds of early transition metals HSE06 was usually wider than the measured gap, mostly an edge of absorption, by 0.4 to 1.0 eV."}, "notes": ["Coordinates of k are in the reciprocal axes of the conventional cell."], "structure": {"cell": {"a": 8.992, "b": 9.688, "c": 6.654, "beta": 99.18}, "sites": [["Cs", "2a", 0, 0, 0], ["Sc", "2b", 0, 0.6105, 0.5], ["V", "4c", 0.1885, 0.2497, 0.5829], ["S", "2b", 0, 0.0995, 0.5], ["S", "4c", 0.1246, 0.4241, 0.7452], ["S", "4c", 0.1563, 0.6383, 0.2081], ["S", "4c", 0.201, 0.7841, 0.6716]], "relaxed_in": "r²SCAN+rVV10", "starting_structure": "a calculated one from the Open Quantum Materials Database"}, "values": {"band_gap_eV": 2.15, "gap_type": "indirect", "valence_top_at": "Γ", "conduction_bottom_at": "zone-boundary point k = (1, 0, −0.5)", "least_direct_gap_eV": 2.29, "least_direct_gap_at": "Γ", "band_gap_with_spin_orbit_eV": 2.15}, "ground_state": {"method": "r²SCAN+rVV10", "program": "dft", "energy_above_hull_meV_per_atom": 67, "band_gap_eV": 1.54, "magnetic_order": "none"}, "notes_on_the_results": {"notes": ["Spin–orbit coupling doesn't change the gap in r²SCAN on this structure, and so is taken not to change HSE06's."]}, "run_times": {"this_property": ["HSE06 single point with band energies (11 atoms, 45 k-points, bands at 7 k-points): 44 s on 16 vCPUs (Intel Xeon).", "r²SCAN single point, 2 runs (11 atoms): 14 s (36 k-points) and 28 s (147 k-points) on 4 vCPUs (Intel Xeon).", "r²SCAN single point with band energies (11 atoms, 36 k-points, bands at 87 k-points): 12 s on 16 vCPUs (Intel Xeon).", "r²SCAN single point with band energies (11 atoms, 36 k-points, bands at 20 k-points): 25 s on 4 vCPUs (Intel Xeon).", "r²SCAN+SOC single point with band energies (11 atoms, 36 k-points, with a search for the band edges over many further k-points): 22 s on 16 vCPUs (AMD EPYC).", "Together these used 25 vCPU-minutes.", "Of these, the runs added for a study of the band edges with spin–orbit coupling (methods run: r²SCAN, r²SCAN+SOC) used 14 vCPU-minutes.", "A calculation may also rest on runs that weren't added for it."]}}